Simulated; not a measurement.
{"film": "Mo2N", "face": "β-Mo₂N(001)", "precursor": "Mo(C6H6)2", "co_reactants": ["N2H4"], "abbreviations": {"C6H6": "benzene, C6H6"}, "about": "A calculated cycle of thermal atomic layer deposition (ALD), in growth on one face of the film itself, so it says nothing of nucleation on another material. Its values are calculated, and use a measurement only where they say so. The precursor and the process may never have been tried, and volatility wasn't calculated. * marks an adsorbed species, (g) a gas and (s) a solid. Formulas show which atoms are joined, and no multiple bonds.", "caveat": "In rev-vdW-DF2's tests of this slab with Cl, CO and an adatom, a finer k-mesh than the energies' moved an energy of adsorption by up to 0.03 eV (1.3%), a wider cell (where the site was the same) by 0.01 eV (0.4%), and more held layers by 0.01 eV (0.6%), where the percentages are of those energies' mean size. In rev-vdW-DF2 3.5% of the bulk crystal's phonon modes are imaginary, down to 125i cm⁻¹, so it may distort, though this slab didn't. By that functional's static energies this ending would take up more N wherever the film is stable, so a lone fragment here binds to a face that would probably be partly covered. Vibrations are taken on a rigid slab, so by the reduced mass the stretch of a bond to one of its N, other than H's, can be a quarter or more too low. The film is taken to be this form of the crystal, though it may grow in another, or be amorphous.", "series": ["Thermal ALD on β-Mo₂N(001) with N2H4, in which the metal's precursor changes", "Thermal ALD on β-Mo₂N(001) from Mo(C6H6)2, in which the co-reactant changes", "Thermal ALD from Mo(C6H6)2 and N2H4, in which the film or its face changes"], "conditions": "Mo(C6H6)2 at 10 Pa for 2 s, then N2H4 at 100 Pa for 10 s, each followed by 5 s in vacuum.", "method": {"slab": "The slab was cut from the crystal at rev-vdW-DF2's lattice (a = 4.244, c = 7.987 Å), and is 10.3 Å thick, with its lowest 67% of atoms held and Mo and N outermost. In rev-vdW-DF2 it had the lowest surface energy of 12 endings with the film's own formula, of 8 low-index faces that aren't polar, each in its smallest cell.", "dft": "Plane-wave PAW DFT in our DFT code. Each adsorbed fragment and each step was calculated alone on a slab about 11 to 14 Å wide. Learned potentials proposed poses and paths, and rev-vdW-DF2 gave the structures and the adsorbates' harmonic vibrations. r²SCAN+rVV10, optB88-vdW and RPBE are single points on those. optB88-vdW is close kin to rev-vdW-DF2, so their agreement shows little. RPBE has no dispersion, and can leave a molecule unbound on those structures, which acts as a false barrier to its landing, so its kinetics means little for bulky precursors.", "network": "The steps were listed by rule: the loss of each ligand, the scissions of small fragments, chosen transfers of H and of ligands, and the ways to volatile products. A step outside that list may be faster. A metal complex or silane that any of our cycles doses is taken only in the pose in which it lands, even where a step makes it on the face. Some have a form that is lower by 0.2 to about 2 eV, so such a step can be far too slow. A larger ligand breaks down only by the one or two routes that a rough search with the learned potential PET-MAD found easiest, and takes H in one order. That choice matters: for one Ru precursor, adding other cycles' carbon fragments cut the growth 7 to 600 times, and the precursor's own deposition thousands of times. On a nitride the metal can also take one NH3, or a fragment of it, which may have fewer H as ligands leave. It keeps that while its other ligands leave in one assumed order. The metal and its N then join a nitride as at a kink, bare or with one adsorbed O, or in the further run with one halogen, and nitrides can grow in every run. No N bridges two adsorbed metal atoms, and the slab's own N can be bonded to, but leaves only by way of the solid. An amine or a hydrazine gives the metal N only by breaking on the face. For crowding, species with only N, H and the metal count as a co-reactant's, whichever reactant brought their N.", "rates": "Harmonic transition-state theory, on the adsorbates' own modes less a saddle's lowest, with those under 50 cm⁻¹ raised to that, and ideal gases with their full entropy. There's no tunnelling, and equivalent paths count once. Diffusion and a molecule's landing in its adsorbed state are assumed to have no barrier. An atom joins or leaves a solid, with no barrier, as a bare adatom. On a flat face a lone one usually lies well above the solid, so the last ligand may leave more easily at a real step or island. A metal atom can also do so with one of the face's O, as at a kink, and in a further run with one halogen. Either can give etching, which may or may not be real. Where DFT's layers of a compound film's own elements, or of Al or Zn, gather into islands, atoms also pass straight between those and the solids, which can speed etching as well as growth, though a step's values are a lone adatom's. Other atoms first have to leave theirs.", "simulation": "Our own mean-field rate equations, with 15 sites a nm² and nothing fitted to measurements, ran from the clean face for up to 100 cycles. Residues can go on building up for thousands, so even a growth that isn't marked as still changing may later fall, or stop. By-products never return, one with a metal, Si or B but no C or H leaves no faster than its vapour pressure in that functional allows (where it isn't also a reactant, and the calculated solids and 100 Pa of O2 can make it up; RPBE's is often many powers of ten above the others', and can give false etching), and the face keeps its structure. In a cycle, residues stay on top and block the face, and a solid that their chemical potentials favour is only noted. The precursor was also run by itself, on the steps that all its cycles on this face share, and once more with its metal's carbides, nitrides, oxides and phosphides free to grow and one atomic layer of the film within reach. Any carbon of its own can also become graphite, with no barrier, in a third such run, and in no other. In those three its own O, and its N except on a nitride, are crowded as its other fragments are. No other solid has a surface of its own, so the model can miss the growth of an oxide that ends a real window. The cycles ended sooner only where they repeated exactly, or were very slow to integrate. Any others are marked as still changing if their deposit varied by over 5% plus 0.005 atoms a nm² in the last 30, unless they swing. A swing's mean can depend on the time steps. The metal and each calculated compound of the film's two elements can grow, with no barrier to nucleation or to mixing, though a bare metal atom reaches a compound only through its pure solid, and one atomic layer of the earlier film can react in each cycle, or in the whole of a reactant's run by itself. Many windows rest on that depth. Bare foreign adatoms that are under 1e-20 a site name no solid, unless the face also holds islands of them, or bare carbon chains.", "crowding": "A fragment's binding weakens as in DFT's layers of it, or of one with the same two or more atoms other than H, and steeply beyond the densest, which a small cell can make too sharp for a large ligand. Any other, and NH3, is raised by the layer's spreading pressure times its van der Waals footprint, and if it's volatile by at most its binding. Any attraction in DFT's layers is left out, unless single atoms gather into islands. A gas with a calculated vapour pressure counts as volatile above 1e-4 Pa, a sharp switch that can itself start or stop the growth. Only this cycle's own layers lend their curves, so another cycle on this face may crowd the same fragment differently. A molecule that may lie on top of the layer takes almost no room, so one that evaporates slowly can pile up past a layer. A metal complex's saddle is raised as its reactants are, and any other by the mean of its two sides. There are no hydrogen bonds between unlike species, so NH3 and H2O are hindered too much. In 5678 of our rev-vdW-DF2 calculations of a fragment or a saddle in a layer of another, made after this rule was chosen, the mean rise was 0.52 eV, and 0.80 eV by this rule, whose mean error was 0.50 eV (77% of the rises' mean size). 40% of those layers were of O, CO, Cl or F, and 75% on pure metals. A full layer can jam, since a step's products need their whole size in it, which can give a false lack of growth. Growth can be very sensitive to those sizes: making one residue 7% smaller cut one cycle's a hundredfold, and giving fragments that differ only in H their own sizes, in place of one, moved some onsets by over 200 K, in several functionals alike. The model also assumes that H crowds only H, that bare metal atoms crowd only each other, that a co-reactant's own O, N, halogen, Si, B, Al or Zn species crowd only each other (but for O beside a halide or oxide precursor), and that all the rest crowd each other. In DFT's layers those groups do crowd each other. The assumption stands in for a real layer's defects and for reactions on top of it, so the groups' amounts can add up to more than a real face holds. One further run has a single group. Where a layer was calculated in two cells, and its lone fragment binds more strongly in the wider one than in the narrower, that gain is left out, as is any smaller repulsion."}, "checks_against_measurements": ["This model missed our pass mark against published processes (70% of each outcome right, and temperatures within 50 K, better than guessing their median and 75% in order). So did an earlier version, whose cases guided its changes. It ran at its own doses, on flat faces, and is fitted to no case, but wasn't built blind to any. Growth counted, self-limited or not, at any temperature that the paper tried, unless one foreign solid stayed favoured. The figures are rev-vdW-DF2's. Its new cases are too few for a pass. Of 6 processes that grew the metal, it grew it in 3, but all of those are just old cases with one more dose. In 6 that grew an oxide or a nitride, it grew no metal, but nothing else either. For 7 precursors, its temperatures of decomposition were a mean 219 K from the published ones (42% of the absolute temperature; +162 K with its sign), or 120 K (23%; +40 K) if their carbon can become graphite, against 85 K for guessing their median. Many of the published ones are only upper bounds, and one is disputed. On the old cases, which are no test of the changes, it grew the metal in 19 of the 24 that did (RPBE in 4, and rev-vdW-DF2 in 2 if every adsorbate crowds every other), and wrongly in 3 of the 11 that didn't. It was off by 78 K (16%; +58 K) in 18 lowest reported temperatures of growth, against 47 K for guessing, and by 267 K (50%; +255 K) in 8 of decomposition, or 126 K (24%; +37 K) with graphite, against 86 K. Temperatures outside 50 to 650 °C count as those ends, and without graphite 9 of the 15 precursors didn't decompose below 650 °C. Most of the processes that grew the metal burn the ligands of Ru, Rh or Ir, and none confirms the model's growth from a chloride, or of a silicide or an aluminide.", "The model also missed our pass mark on published processes for Co, Cu, Ni, Pt, W and four nitrides, with no silicide or aluminide among them. They were listed beforehand, but the model was then changed after runs on closely related cycles, and a few weren't calculated. In rev-vdW-DF2 it grew the metal in 13 of 15 that did (7 if every adsorbate crowds every other, and 4 in RPBE), though two of those were only a Cu precursor's own decomposition. The count stayed at 13 until more of nitrogen's steps were added, which made it 14, but that came after these results had been seen, so the gain is no test. It grew the metal in just 2 of 12 more that had been set aside as poorer tests. It grew a conducting nitride in 2 of 10 that did, and only from 450 °C. Of 28 that gave an oxide, another nitride or nothing, it wrongly grew the conductor in 11 (4 with that crowding), and nothing in 14. With O₂ or O₃ as the only co-reactant, all 12 processes of Co, Cu, Ni and W really gave oxides, but it gave the metal in 7. It was off by a mean 122 K (23% of the absolute temperature; +89 K with its sign) in 11 lowest reported temperatures of growth, most of all on the nitrides, against 79 K for guessing their median. In 11 temperatures of decomposition, many only bounds and none on Cu or Ni, it was off by 264 K (51%; +264 K), or 135 K (26%; +84 K) with graphite, against 66 K. Those figures count as 650 °C the 2 that didn't grow below that, and the 7 that didn't decompose (1 with graphite).", "Against the tabulated enthalpies of 26 whole reactions of 12 precursors (halides, carbonyls and RuO₄), for each molecule of precursor, the mean absolute error was 1.57 eV (47% of the mean size) in rev-vdW-DF2, 1.59 (47%) in r²SCAN+rVV10, 1.94 (57%) in optB88-vdW and 1.76 (52%) in RPBE. Every one was too far uphill in every method, so the methods' spread doesn't show this error. VASP repeated three of them in all but RPBE, and was a further 0.05 to 0.36 eV uphill (2% to 13% of the error). In rev-vdW-DF2, 93 differences between them of over 0.3 eV (5.1 on average) were 15% off, and 95% had the right sign. So rev-vdW-DF2 missed our pass mark (0.5 eV and 15%). For 3 that burn two precursors' ligands, the mean absolute error was 5.53 eV (8.9% of the mean size) in rev-vdW-DF2, 4.46 (7.1%) in r²SCAN+rVV10, 5.67 (9.1%) in optB88-vdW and 4.88 (7.8%) in RPBE. So rev-vdW-DF2 missed our pass mark (the same).", "Against 15 barriers of small molecules on Ru, Rh, Ir and NiAl, derived from measurements (three are those of functionals that match molecular beams, one of them RPBE), the mean absolute error was 0.41 eV (46% of the mean size) in rev-vdW-DF2, 0.50 (55%) in r²SCAN+rVV10, 0.35 (39%) in optB88-vdW and 0.16 (18%) in RPBE. On average rev-vdW-DF2 put the 7 from the gas 0.56 eV (77%) too low, the 5 splittings on the surface 0.29 eV (31%) too low and the 3 recombinations 0.28 eV (22%) too high. In rev-vdW-DF2, 29 differences between them of over 0.2 eV (0.87 on average) were 58% off, and 86% had the right sign. So rev-vdW-DF2 missed our pass mark (0.2 eV and 25%, with differences under 50% off and 85% right in sign). RPBE met it. Trends between faces are barely tested. No measured case had a halogen, a precursor or a large ligand, or was on Mo or a silicide.", "Against 9 binding energies of H, O and small molecules on Ru, Rh and Ir, derived from measurements, the mean absolute error was 0.33 eV (29% of the mean size) in rev-vdW-DF2, 0.49 (43%) in r²SCAN+rVV10, 0.33 (29%) in optB88-vdW and 0.29 (25%) in RPBE. In rev-vdW-DF2, all of them were too strong. RPBE's error is mostly that of NH₃ and two alkanes, which it binds too weakly or not at all. In rev-vdW-DF2, 7 differences between them of over 0.2 eV (0.61 on average) were 25% off, and 100% had the right sign. So rev-vdW-DF2 missed our pass mark (0.2 eV and 25%, with differences under 50% off and 85% right in sign). Trends between faces are barely tested. No measured case had a halogen, a precursor or a large ligand, or was on Mo or a compound."], "this_network": {"fragments": 64, "steps": {"with a saddle": 88, "with no saddle on their lowest proposed path": 1, "with an estimated top": 1}, "layers": 13}, "how_steps_are_given": "Each functional's list is the reaction energy and the barrier (electronic, in eV), and log10 of the rate constant per second at 200, 300 and 400 °C. All are for the bare face, and count from reactants that lie apart, so crowding changes them. A rate is the constant times each reactant's coverage, and a landing's is for one site at its dose's pressure. The bonds and the prefactor are rev-vdW-DF2's, and the prefactor goes with the electronic barrier at 300 °C. The lists of fastest steps rank only scissions, chosen transfers and desorption, and not additions or most other reverse steps, which may be faster.", "cycle": {"simulation": "rev-vdW-DF2's at 575 °C", "outcome": "self-limited growth, off the film's composition, with solid C favoured", "its mean cycle's balance for each Mo atom, to two figures, without traces but with side reactions, which an endless supply of gas can make huge": "Mo(C6H6)2(g) + 7800 N2H4(g) → 0.99 MoN(s) + 0.4 C6H6(g) + 0.12 C2H2(g) + 0.53 NHNH(g) + 9.4 HCN(g) + 16000 H2(g) + 7800 N2(g) + 6.3 NH3(g)", "route": "One closed route along that cycle's net flows, for one unit of MoN. Others run beside it, so its net reaction needn't be the balance.", "net": {"reaction": "Mo(C6H6)2(g) + 13/2 N2H4(g) → MoN(s) + 12 HCN(g) + 13 H2(g)", "electronic energy, and free energy at 200, 300 and 400 °C with each gas at 1 bar, in eV": {"rev-vdW-DF2": [11.7, -3.84, -6.32, -8.84], "r²SCAN+rVV10": [13.53, -2.01, -4.49, -7.01], "optB88-vdW": [10.42, -5.12, -7.61, -10.13], "RPBE": [9.86, -5.68, -8.16, -10.69]}, "agreement": "The functionals agree on the sign at 300 °C, where they differ by up to 3.67 eV, or 55% of its mean size."}, "doses": [{"dose": "Mo(C6H6)2", "sum": "Mo(C6H6)2(g) + 1/2 N* → 1/2 Mo2N(s) + 2 CCHCHCC* + 4 H2(g) + 2 C*", "steps": [{"step": "Mo(C6H6)2(g) → Mo(C6H6)2*", "rev-vdW-DF2": [-1.68, 0.0, 3.7, 3.7, 3.6], "r²SCAN+rVV10": [-1.9, 0.0, 3.7, 3.7, 3.6], "optB88-vdW": [-1.62, 0.0, 3.7, 3.7, 3.6], "RPBE": [0.29, 0.29, -3.3, -2.7, -2.3]}, {"step": "Mo(C6H6)2* → Mo(cyclo[CCHCHCHCHCH])(C6H6)* + H*", "rev-vdW-DF2": [-2.91, 0.28, 11.1, 11.5, 11.8], "r²SCAN+rVV10": [-3.24, 0.28, 11.1, 11.5, 11.7], "optB88-vdW": [-2.89, 0.3, 10.9, 11.3, 11.6], "RPBE": [-1.77, 0.35, 10.4, 10.9, 11.2], "bonds_at_the_saddle": "C–H 1.56 Å", "log10_prefactor": 14.0}, {"step": "Mo(cyclo[CCHCHCHCHCH])(C6H6)* → Mo(C6H6)* + cyclo[CCHCHCHCHCH]*", "rev-vdW-DF2": [0.69, 1.77, -6.1, -2.8, -0.5], "r²SCAN+rVV10": [0.92, 1.98, -8.3, -4.6, -2.0], "optB88-vdW": [0.67, 1.78, -6.2, -2.9, -0.5], "RPBE": [0.11, 2.04, -9.0, -5.2, -2.5], "bonds_at_the_saddle": "Mo–C 2.79 Å", "log10_prefactor": 12.8}, {"step": "Mo(C6H6)* → Mo(cyclo[CCHCHCHCHCH])* + H*", "rev-vdW-DF2": [0.04, 0.73, 5.7, 6.8, 7.6], "r²SCAN+rVV10": [0.06, 0.78, 5.1, 6.3, 7.2], "optB88-vdW": [0.15, 0.82, 4.7, 6.0, 6.9], "RPBE": [0.32, 0.98, 3.1, 4.6, 5.8], "bonds_at_the_saddle": "C–H 1.63 Å", "log10_prefactor": 13.2}, {"step": "Mo(cyclo[CCHCHCHCHCH])* → Mo* + cyclo[CCHCHCHCHCH]*", "rev-vdW-DF2": [0.25, 0.84, 4.5, 6.0, 7.1], "r²SCAN+rVV10": [0.38, 0.9, 3.9, 5.5, 6.6], "optB88-vdW": [0.21, 0.77, 5.2, 6.6, 7.6], "RPBE": [0.61, 1.37, -1.2, 1.3, 3.1], "bonds_at_the_saddle": "Mo–C 2.80 Å", "log10_prefactor": 13.4}, {"step": "cyclo[CCHCHCHCHCH]* → cyclo[CCCHCHCHCH]* + H*", "times": "2", "rev-vdW-DF2": [-0.09, 0.42, 9.8, 10.5, 10.9], "r²SCAN+rVV10": [-0.04, 0.45, 9.4, 10.1, 10.6], "optB88-vdW": [-0.05, 0.43, 9.7, 10.4, 10.8], "RPBE": [-0.06, 0.42, 9.8, 10.4, 10.9], "bonds_at_the_saddle": "C–H 1.72 Å", "log10_prefactor": 14.1}, {"step": "cyclo[CCCHCHCHCH]* → CHCHCHCHCC*", "times": "2", "rev-vdW-DF2": [0.38, 1.39, -0.8, 1.7, 3.4], "r²SCAN+rVV10": [0.29, 1.43, -1.2, 1.3, 3.1], "optB88-vdW": [0.45, 1.42, -1.2, 1.4, 3.2], "RPBE": [0.61, 1.4, -0.9, 1.6, 3.3], "bonds_at_the_saddle": "C–C 2.13 Å", "log10_prefactor": 13.9}, {"step": "CHCHCHCHCC* → CCHCHCHCC* + H*", "times": "2", "rev-vdW-DF2": [-0.24, 0.57, 8.8, 9.7, 10.3], "r²SCAN+rVV10": [-0.08, 0.71, 7.4, 8.5, 9.3], "optB88-vdW": [-0.16, 0.63, 8.3, 9.2, 9.9], "RPBE": [-0.28, 0.51, 9.5, 10.3, 10.8], "bonds_at_the_saddle": "C–H 1.40 Å", "log10_prefactor": 14.8}, {"step": "CCHCHCHCC* → CHCHCHCC* + C*", "times": "2", "rev-vdW-DF2": [-0.67, 0.84, 4.1, 5.6, 6.6], "r²SCAN+rVV10": [-0.79, 0.82, 4.4, 5.8, 6.8], "optB88-vdW": [-0.61, 0.97, 2.8, 4.4, 5.6], "RPBE": [-0.43, 1.14, 1.0, 3.0, 4.4], "bonds_at_the_saddle": "C–C 1.76 Å", "log10_prefactor": 13.0}, {"step": "CHCHCHCC* → CCHCHCC* + H*", "times": "2", "rev-vdW-DF2": [0.24, 0.97, 4.8, 6.4, 7.5], "r²SCAN+rVV10": [0.42, 1.11, 3.4, 5.2, 6.5], "optB88-vdW": [0.34, 1.03, 4.2, 5.9, 7.1], "RPBE": [0.29, 0.96, 4.9, 6.5, 7.6], "bonds_at_the_saddle": "C–H 1.47 Å", "log10_prefactor": 15.0}, {"step": "2 H* → H2*", "times": "4", "rev-vdW-DF2": [0.37, 0.56, 6.6, 7.8, 8.6], "r²SCAN+rVV10": [0.29, 0.45, 7.8, 8.8, 9.4], "optB88-vdW": [0.26, 0.44, 7.8, 8.8, 9.4], "RPBE": [0.26, 0.42, 8.0, 8.9, 9.6], "bonds_at_the_saddle": "H–H 1.35 Å", "log10_prefactor": 12.7}, {"step": "H2* → H2(g)", "times": "4", "rev-vdW-DF2": [0.58, 0.58, 9.6, 10.5, 11.2], "r²SCAN+rVV10": [0.69, 0.69, 8.4, 9.5, 10.3], "optB88-vdW": [0.55, 0.55, 9.9, 10.7, 11.3], "RPBE": [0.33, 0.33, 12.3, 12.7, 13.0], "log10_prefactor": 15.6}, {"step": "Mo* → Mo(s)", "reaction_energy_eV": {"rev-vdW-DF2": -2.04, "r²SCAN+rVV10": -2.27, "optB88-vdW": -1.96, "RPBE": -2.14}}, {"step": "2 Mo(s) + N* → Mo2N(s)", "times": "1/2", "reaction_energy_eV": {"rev-vdW-DF2": 0.17, "r²SCAN+rVV10": 0.2, "optB88-vdW": 0.15, "RPBE": 0.36}}]}, {"dose": "N2H4", "sum": "1/2 Mo2N(s) + 2 CCHCHCC* + 13/2 N2H4(g) + 2 C* → MoN(s) + 12 HCN(g) + 9 H2(g) + 1/2 N*", "steps": [{"step": "CCHCHCC* → CHCHCC* + C*", "times": "2", "rev-vdW-DF2": [-0.51, 0.8, 4.2, 5.6, 6.6], "r²SCAN+rVV10": [-0.61, 0.77, 4.5, 5.9, 6.8], "optB88-vdW": [-0.43, 0.94, 2.7, 4.3, 5.5], "RPBE": [-0.31, 1.02, 1.8, 3.6, 4.9], "bonds_at_the_saddle": "C–C 1.87 Å", "log10_prefactor": 12.6}, {"step": "CHCHCC* → CHCHC* + C*", "times": "2", "rev-vdW-DF2": [-0.28, 1.24, -0.2, 2.0, 3.7], "r²SCAN+rVV10": [-0.17, 1.29, -0.7, 1.7, 3.3], "optB88-vdW": [-0.25, 1.32, -1.1, 1.4, 3.1], "RPBE": [-0.31, 1.32, -1.0, 1.4, 3.1], "bonds_at_the_saddle": "C–C 1.86 Å", "log10_prefactor": 13.0}, {"step": "N2H4(g) → N2H4*", "times": "13/2", "rev-vdW-DF2": [-1.81, 0.0, 5.2, 5.1, 5.1], "r²SCAN+rVV10": [-1.91, 0.0, 5.2, 5.1, 5.1], "optB88-vdW": [-1.79, 0.0, 5.2, 5.1, 5.1], "RPBE": [-0.84, 0.0, 5.2, 5.1, 5.1]}, {"step": "CHCHC* → C2H2* + C*", "times": "2", "rev-vdW-DF2": [-1.06, 0.61, 6.8, 7.8, 8.6], "r²SCAN+rVV10": [-1.07, 0.53, 7.6, 8.5, 9.2], "optB88-vdW": [-0.98, 0.75, 5.3, 6.6, 7.5], "RPBE": [-0.77, 0.68, 6.1, 7.2, 8.1], "bonds_at_the_saddle": "C–C 1.83 Å", "log10_prefactor": 13.2}, {"step": "N2H4* → 2 NH2*", "times": "13/2", "rev-vdW-DF2": [-2.21, 0.25, 11.4, 11.8, 12.1], "r²SCAN+rVV10": [-2.37, 0.31, 10.8, 11.2, 11.6], "optB88-vdW": [-2.28, 0.21, 11.9, 12.2, 12.4], "RPBE": [-2.16, 0.24, 11.6, 11.9, 12.2], "bonds_at_the_saddle": "N–N 1.76 Å", "log10_prefactor": 14.0}, {"step": "C2H2* → CHC* + H*", "times": "2", "rev-vdW-DF2": [-0.16, 0.33, 10.4, 10.9, 11.2], "r²SCAN+rVV10": [-0.1, 0.33, 10.4, 10.8, 11.2], "optB88-vdW": [-0.06, 0.4, 9.6, 10.2, 10.6], "RPBE": [-0.06, 0.37, 9.9, 10.5, 10.9], "bonds_at_the_saddle": "C–H 1.57 Å", "log10_prefactor": 13.7}, {"step": "CHC* → C2* + H*", "times": "2", "rev-vdW-DF2": [0.12, 1.06, 2.6, 4.4, 5.7], "r²SCAN+rVV10": [0.04, 1.01, 3.1, 4.8, 6.0], "optB88-vdW": [0.14, 1.07, 2.5, 4.3, 5.6], "RPBE": [0.23, 1.14, 1.7, 3.7, 5.1], "bonds_at_the_saddle": "C–H 1.62 Å", "log10_prefactor": 13.7}, {"step": "C2* → 2 C*", "times": "2", "rev-vdW-DF2": [-1.55, 1.86, -6.5, -3.1, -0.7], "r²SCAN+rVV10": [-1.43, 1.97, -7.6, -4.0, -1.5], "optB88-vdW": [-1.42, 1.95, -7.4, -3.9, -1.4], "RPBE": [-1.42, 1.85, -6.4, -3.0, -0.6], "bonds_at_the_saddle": "C–C 1.93 Å", "log10_prefactor": 13.3}, {"step": "NH2* → NH* + H*", "times": "13", "rev-vdW-DF2": [-0.28, 1.1, 2.9, 4.7, 6.0], "r²SCAN+rVV10": [-0.14, 1.23, 1.5, 3.5, 5.0], "optB88-vdW": [-0.21, 1.15, 2.4, 4.3, 5.6], "RPBE": [-0.09, 1.4, 3.4, 4.9], "bonds_at_the_saddle": "N–H 1.34 Å", "log10_prefactor": 14.4}, {"step": "NH* → H* + N*", "times": "13", "rev-vdW-DF2": [-0.07, 1.09, 2.9, 4.7, 6.0], "r²SCAN+rVV10": [-0.04, 1.09, 2.9, 4.7, 5.9], "optB88-vdW": [-0.01, 1.12, 2.5, 4.4, 5.7], "RPBE": [0.01, 1.11, 2.6, 4.5, 5.8], "bonds_at_the_saddle": "N–H 1.45 Å", "log10_prefactor": 14.3}, {"step": "Mo2N(s) + N* → 2 MoN(s)", "times": "1/2", "reaction_energy_eV": {"rev-vdW-DF2": 0.16, "r²SCAN+rVV10": 0.08, "optB88-vdW": 0.11, "RPBE": 0.35}}, {"step": "C* + N* → CN*", "times": "12", "rev-vdW-DF2": [0.98, 2.93, -18.0, -12.6, -8.7], "r²SCAN+rVV10": [0.88, 2.88, -17.5, -12.2, -8.4], "optB88-vdW": [0.94, 2.86, -17.3, -12.0, -8.3], "RPBE": [0.84, 2.73, -15.9, -10.8, -7.3], "bonds_at_the_saddle": "C–N 1.86 Å", "log10_prefactor": 13.2}, {"step": "CN* + H* → HCN*", "times": "12", "rev-vdW-DF2": [0.22, 0.49, 7.1, 8.1, 8.7], "r²SCAN+rVV10": [0.22, 0.46, 7.4, 8.3, 9.0], "optB88-vdW": [0.14, 0.46, 7.4, 8.3, 9.0], "RPBE": [0.16, 0.44, 7.6, 8.5, 9.1], "bonds_at_the_saddle": "C–H 1.55 Å", "log10_prefactor": 12.4}, {"step": "HCN* → HCN(g)", "times": "12", "rev-vdW-DF2": [2.39, 2.39, -8.5, -4.1, -1.0], "r²SCAN+rVV10": [2.56, 2.56, -10.2, -5.5, -2.2], "optB88-vdW": [2.3, 2.3, -7.4, -3.2, -0.3], "RPBE": [1.51, 1.51, 0.9, 3.7, 5.6], "log10_prefactor": 17.0}, {"step": "2 H* → H2*", "times": "9", "values": "as above"}, {"step": "H2* → H2(g)", "times": "9", "values": "as above"}]}]}, "competing_reactions": {"fastest_steps_of_each_reactant_and_ligand": {"Mo(C6H6)2*": [{"step": "Mo(C6H6)2* → Mo(cyclo[CCHCHCHCHCH])(C6H6)* + H*", "values": "as above"}, {"step": "Mo(C6H6)2* → Mo(C6H6)* + C6H6*", "note": "Its top isn't a converged saddle, but is held where a learned potential's was.", "rev-vdW-DF2": [-2.69, 0.3, 2.5, 4.0], "r²SCAN+rVV10": [-2.89, 1.27, 0.0, 2.2, 3.8], "optB88-vdW": [-2.78, 1.2, 0.8, 2.9, 4.4], "RPBE": [-2.18, 1.26, 0.1, 2.3, 3.9], "log10_prefactor": 13.4}, {"step": "Mo(C6H6)2* → Mo(C6H6)2(g)", "rev-vdW-DF2": [1.68, 1.68, -1.0, 2.2, 4.4], "r²SCAN+rVV10": [1.9, 1.9, -3.3, 0.3, 2.8], "optB88-vdW": [1.62, 1.62, -0.3, 2.7, 4.8], "RPBE": [-0.29, 0.0, 13.0, 13.1, 13.1], "log10_prefactor": 17.0}], "N2H4*": [{"step": "N2H4* → 2 NH2*", "values": "as above"}, {"step": "N2H4* → NH2NH* + H*", "rev-vdW-DF2": [-0.65, 0.57, 9.0, 9.7, 10.2], "r²SCAN+rVV10": [-0.67, 0.61, 8.6, 9.4, 10.0], "optB88-vdW": [-0.63, 0.61, 8.6, 9.4, 10.0], "RPBE": [-0.48, 0.67, 8.0, 8.9, 9.5], "bonds_at_the_saddle": "N–H 1.45 Å", "log10_prefactor": 14.7}, {"step": "N2H4* → N2H4(g)", "rev-vdW-DF2": [1.81, 1.81, -1.1, 2.0, 4.3], "r²SCAN+rVV10": [1.91, 1.91, -2.2, 1.2, 3.5], "optB88-vdW": [1.79, 1.79, -0.9, 2.2, 4.4], "RPBE": [0.84, 0.84, 9.3, 10.6, 11.6], "log10_prefactor": 18.0}], "C6H6*": [{"step": "C6H6* → cyclo[CCHCHCHCHCH]* + H*", "rev-vdW-DF2": [0.46, 1.15, 2.1, 4.0, 5.3], "r²SCAN+rVV10": [0.57, 1.28, 0.7, 2.8, 4.3], "optB88-vdW": [0.56, 1.22, 1.4, 3.4, 4.8], "RPBE": [0.52, 1.17, 1.8, 3.8, 5.2], "bonds_at_the_saddle": "C–H 1.72 Å", "log10_prefactor": 14.1}, {"step": "C6H6* → C6H6(g)", "rev-vdW-DF2": [2.55, 2.55, -10.1, -5.4, -2.1], "r²SCAN+rVV10": [2.86, 2.86, -13.4, -8.1, -4.4], "optB88-vdW": [2.49, 2.49, -9.5, -4.8, -1.6], "RPBE": [0.9, 0.9, 7.5, 9.1, 10.3], "log10_prefactor": 17.1}]}, "the_precursor_alone": {"about": "One dose and purge of the precursor on the clean face at 400 °C, in rev-vdW-DF2's simulation.", "gases_given_off_less_taken_up_per_nm2": {"H2(g)": 4.4, "Mo(C6H6)2(g)": -1.5, "C6H6(g)": 0.6}, "left_on_each_nm2": {"N*": 5.0, "C*": 2.4, "CCHCHCC*": 2.0, "Mo(cyclo[CCHCHCHCHCH])(C6H6)*": 0.14, "C2*": 0.085}, "one_of_its_routes": "Mo(C6H6)2(g) → Mo(s) + C6H6(g) + CCHCHCC* + 2 H2(g) + C*", "steps": [{"step": "Mo(C6H6)2(g) → Mo(C6H6)2*", "values": "as above"}, {"step": "Mo(C6H6)2* → Mo(cyclo[CCHCHCHCHCH])(C6H6)* + H*", "values": "as above"}, {"step": "Mo(cyclo[CCHCHCHCHCH])(C6H6)* → Mo(C6H6)* + cyclo[CCHCHCHCHCH]*", "values": "as above"}, {"step": "Mo(C6H6)* → Mo* + C6H6*", "note": "Its top is the highest of several saddles.", "rev-vdW-DF2": [-0.17, 0.63, 5.8, 6.8, 7.5], "r²SCAN+rVV10": [-0.12, 0.67, 5.3, 6.4, 7.2], "optB88-vdW": [-0.19, 0.57, 6.4, 7.3, 7.9], "RPBE": [0.4, 1.17, 0.1, 2.1, 3.5], "bonds_at_the_saddle": "Mo–C 2.83 Å", "log10_prefactor": 12.3}, {"step": "C6H6* → C6H6(g)", "values": "as above"}, {"step": "cyclo[CCHCHCHCHCH]* → cyclo[CCCHCHCHCH]* + H*", "values": "as above"}, {"step": "cyclo[CCCHCHCHCH]* → CHCHCHCHCC*", "values": "as above"}, {"step": "CHCHCHCHCC* → CCHCHCHCC* + H*", "values": "as above"}, {"step": "CCHCHCHCC* → CHCHCHCC* + C*", "values": "as above"}, {"step": "CHCHCHCC* → CCHCHCC* + H*", "values": "as above"}, {"step": "2 H* → H2*", "times": "2", "values": "as above"}, {"step": "H2* → H2(g)", "times": "2", "values": "as above"}, {"step": "Mo* → Mo(s)", "values": "as above"}]}, "by_thermodynamics": {"about": "Each reactant's most favourable overall reaction by itself or with the film, whatever its rate, among the calculated solids and this network's gases, by rev-vdW-DF2's free energy at 300 °C.", "Mo(C6H6)2": {"reaction": "23 Mo2N(s) + Mo(C6H6)2(g) → 12 Mo2C(s) + 23 MoN(s) + 6 H2(g)", "electronic energy, and free energy at 200, 300 and 400 °C with each gas at 1 bar, in eV": {"rev-vdW-DF2": [-8.66, -11.52, -11.82, -12.11], "r²SCAN+rVV10": [-8.81, -11.66, -11.96, -12.25], "optB88-vdW": [-8.41, -11.26, -11.56, -11.85], "RPBE": [-5.27, -8.13, -8.43, -8.72]}, "agreement": "The functionals agree on the sign at 300 °C, where they differ by up to 3.53 eV, or 32% of its mean size."}, "N2H4": {"reaction": "2 Mo2N(s) + N2H4(g) → 4 MoN(s) + 2 H2(g)", "electronic energy, and free energy at 200, 300 and 400 °C with each gas at 1 bar, in eV": {"rev-vdW-DF2": [-2.5, -3.19, -3.23, -3.28], "r²SCAN+rVV10": [-2.53, -3.21, -3.26, -3.31], "optB88-vdW": [-2.67, -3.35, -3.4, -3.44], "RPBE": [-1.3, -1.98, -2.02, -2.07]}, "agreement": "The functionals agree on the sign at 300 °C, where they differ by up to 1.38 eV, or 46% of its mean size."}}, "decomposition_in_the_gas": {"method": "Single points in Gaussian bases in our DFT code, on PBE0-D3(BJ) structures, for the single steps that a search with the learned potential OrbMol-v2 found likeliest. Saddles have transition-state theory's rates, and bonds that break without one a ceiling, from rejoining at every collision. The rates are for 10 Pa of the vapour in 100 Pa of N2, and are forward ones alone, so less is lost where the products rejoin. Surfaces, chains and routes of several steps aren't counted, and can be far faster. Against 5 measured rates of silanes' and aluminium alkyls' eliminations at high pressure, the rates were off by a mean factor of 18.1 in ωB97M-V, 19.8 in PBE0-D3(BJ) and 86.0 in r²SCAN-D4. As free-energy barriers, in ωB97M-V, 8 differences between them of over 0.2 eV (0.68 on average) were 29% off, and 100% had the right sign. So ωB97M-V missed our pass mark (tenfold, with differences under 50% off and 85% right in sign). No transition metal's rate was checked, nor the slowing at low pressure. These rates aren't in the simulation.", "Mo(C6H6)2": {"fastest_at_400_°C": "Mo(C6H6)2 → Mo(C6H6) + C6H6", "doubts": ["Some of these results are doubtful; see the notes after them."], "log10 of a ceiling on the calculated channels' forward rate per second at 200, 300 and 400 °C": {"ωB97M-V": [-17.1, -10.8, -6.5], "PBE0-D3(BJ)": [-18.5, -12.0, -7.5], "r²SCAN-D4": [-19.0, -12.4, -7.8], "ωB97M(2)": [-22.4, -15.2, -10.2], "CCSD(T)": [-21.3, -14.3, -9.4]}, "notes_on_the_results": {"doubts": ["ωB97M-V's energy of Mo(C6H6)2 → Mo(C6H6) + C6H6 is 38 kJ/mol below CCSD(T)'s 370 (both electronic), so the main value is unsure."]}}, "N2H4": {"fastest_at_400_°C": "N2H4 → 2 NH2", "doubts": ["The total lacks N2H4 → NHNH + H2, which has no rate but may be faster."], "log10 of a ceiling on the calculated channels' forward rate per second at 200, 300 and 400 °C": {"ωB97M-V": [-16.7, -11.6, -8.0], "PBE0-D3(BJ)": [-16.1, -11.1, -7.6], "r²SCAN-D4": [-13.5, -9.0, -5.9], "ωB97M(2)": [-16.8, -11.7, -8.1], "CCSD(T)": [-15.6, -10.7, -7.3]}}}}, "simulated_growth": {"about": "Simulated every 25 °C. Growth is the metal's atoms a nm² in the last cycle, and counts from 0.15. It's unlimited, as in chemical vapour deposition, if it's over 30 or if a dose of the precursor by itself still deposits over a quarter as much after 200 to 1,900 s of it, on the shared steps, which lack any traps or routes that this cycle's add. That deposit may then still be changing, by tenfold or more. What one reactant deposits otherwise is named at about that share, and etching is a net loss of the metal. Such rates assume an endless supply of gas. Self-limited growth needn't be saturated, since the cycle may clear the residues that stop a reactant by itself. A window is where growth is self-limited, the metal's share of the deposit is within 9 at.% of the film's, the precursor doesn't go on depositing with its residues, and no foreign solid is named. One is named only if it's favoured at the end of every dose (in unlimited growth, of the precursor's), among the elements and the incomplete set of compounds, nearly all binary, that were calculated. The face also has to hold over one atom a nm² of each of its foreign elements, even if only in whole ligands, so a solid may be favoured within a window too. Of several, the one that gains most for each of its atoms is named, though another may be more stable. Where the cycles swing, and no solid passes that test in all of them, one that passes it in over half of them is named. All four functionals put every checked deposition from a halide, a carbonyl or RuO4 too far uphill, by about half of its enthalpy's mean size, so a lack of growth, or etching, may be false even where they agree.", "doubt": "On a nitride the model has only some of the states through which a real cycle may run, and the metal has to lose its halogens and organic ligands before it joins the film. That can decide the outcome, so a lack of growth may be false. In rev-vdW-DF2 a deposit of another composition grows at 575 to 650 °C, which doesn't count as the film. At 575 °C the solids gain 0.99 N for each Mo. The precursor's carbon has no sink in the model's main runs, so any that stays shuts the face, and limits the growth by assumption. A lack of deposition by the precursor alone, or a window's upper end, is therefore no sign that it's stable. In the other limit, if its carbon can also become graphite with no barrier, which may be too easy, the precursor alone first goes on depositing at 350 °C in rev-vdW-DF2. Only bare C atoms and chains become graphite, so any other fragments can jam the face, and delay that by over 100 K. Near or below the simulated amounts of N*, DFT's layers rebuild the face or react, so their saturation is unsure, and a real face may go on reacting.", "rev-vdW-DF2": {"outcomes": {"50 to 125 °C": "no growth of Mo2N", "150 to 550 °C": "no growth of Mo2N, with solid C favoured", "575 °C": "self-limited growth, off the film's composition, with solid C favoured", "600 to 650 °C": "self-limited growth, off the film's composition"}, "°C": [100, 150, 200, 250, 300, 350, 400], "Mo in a cycle": [0, 0, 0, 0, 0, 0, 0], "N in a cycle": [0, 0, 0, 0, 0, 0, 0], "Mo from the precursor alone, with no sink for its carbon": [0, 0, 0, 0, 0.012, 0, 0], "Mo from the precursor alone, if its residues can form solids, and its carbon graphite, with no barrier": [0, 0, 0, 0, 0.017, 0.28, 1.8], "still_changing_in_the_last_cycle": "300 and 525 °C", "where_the_layer_swings_from_cycle_to_cycle_so_that_the_last_ones'_mean_is_given": "550 to 575 °C", "C left in broken ligands by its first dose": [8.5, 8.5, 8.5, 8.5, 8.5, 9.4, 13], "at_400_°C_where_the_cycles_give_no_growth": {"left_on_each_nm2": {"N*": 11, "C*": 2.7, "CCHCHCC*": 2.4}, "most_limiting_step": "C* + N* → CN*, in the dose and purge of N2H4. Its barrier on the bare face is 2.93 eV. Made ten times faster both ways, it raises the growth a few cycles later from 0.0005 to 0.00093, the most of 1 tried that pile up no residue. Over the last 20 of 200 more cycles the mean growth is 0.0019 with that haste, and 0.0003 without."}}, "r²SCAN+rVV10": {"outcomes": {"50 to 150 °C": "no growth of Mo2N", "175 to 550 °C": "no growth of Mo2N, with solid C favoured", "575 °C": "self-limited growth, off the film's composition, with solid C favoured", "600 to 650 °C": "self-limited growth, off the film's composition"}, "°C": [100, 150, 200, 250, 300, 350, 400], "Mo in a cycle": [0, 0, 0, 0, 0, 0.0057, 0], "N in a cycle": [0, 0, 0, 0, 0, 0.0057, 0], "Mo from the precursor alone, with no sink for its carbon": [0, 0, 0, 0, 0, 0.0058, 0.015], "Mo from the precursor alone, if its residues can form solids, and its carbon graphite, with no barrier": [0, 0, 0, 0, 0, 0.0066, 0.098], "where_the_layer_swings_from_cycle_to_cycle_so_that_the_last_ones'_mean_is_given": "600 °C", "C left in broken ligands by its first dose": [8.5, 8.5, 8.5, 8.5, 8.5, 8.5, 8.8], "at_400_°C_where_the_cycles_give_no_growth": {"left_on_each_nm2": {"N*": 11, "C*": 3.0, "CCHCHCC*": 2.3, "C2*": 0.18}, "most_limiting_step": "The face is still slowly filling with C, of which the doses remove less than they bring."}}, "optB88-vdW": {"outcomes": {"50 to 100 °C": "no growth of Mo2N", "125 to 525 °C": "no growth of Mo2N, with solid C favoured", "550 °C": "self-limited growth, off the film's composition, with solid C favoured", "575 to 650 °C": "self-limited growth, off the film's composition"}, "°C": [100, 150, 200, 250, 300, 350, 400], "Mo in a cycle": [0, 0, 0, 0, 0.0069, 0, 0], "N in a cycle": [0, 0, 0, 0, 0.0069, 0, 0], "Mo from the precursor alone, with no sink for its carbon": [0, 0, 0, 0, 0.011, 0.009, 0], "Mo from the precursor alone, if its residues can form solids, and its carbon graphite, with no barrier": [0, 0, 0, 0, 0.013, 0.23, 1.7], "still_changing_in_the_last_cycle": "300 and 525 °C", "where_the_layer_swings_from_cycle_to_cycle_so_that_the_last_ones'_mean_is_given": "550 to 575 °C", "C left in broken ligands by its first dose": [8.5, 8.5, 8.5, 8.5, 8.5, 8.8, 11], "at_400_°C_where_the_cycles_give_no_growth": {"left_on_each_nm2": {"N*": 11, "C*": 3.4, "CCHCHCC*": 1.6, "C2*": 0.35}, "most_limiting_step": "None was confirmed. Making C2H2* → C2H2(g) ten times faster both ways raises the growth a few cycles later from 0.0016 to 0.0028, the most of 3 tried that pile up no residue, but that gain fades. Over the last 20 of 200 more cycles the mean growth is 0.001 with that haste, and 0.0012 without. No other step was followed so long."}}, "RPBE": {"outcomes": {"50 to 525 °C": "no growth of Mo2N", "550 to 575 °C": "no growth of Mo2N; a dose converts or removes nearly all of the main solid within reach, so the amounts may depend on that assumed depth", "600 °C": "no growth of Mo2N", "625 to 650 °C": "no growth of Mo2N; a dose converts or removes nearly all of the main solid within reach, so the amounts may depend on that assumed depth"}, "°C": [100, 150, 200, 250, 300, 350, 400], "Mo in a cycle": [0, 0, 0, 0, 0, 0, 0], "N in a cycle": [0, 0, 0, 0, 0, 0, 0], "Mo from the precursor alone, with no sink for its carbon": [0, 0, 0, 0, 0, 0, 0], "Mo from the precursor alone, if its residues can form solids, and its carbon graphite, with no barrier": [0, 0, 0, 0, 0, 0, 0], "C left in broken ligands by its first dose": [0, 0, 0, 0, 0, 0, 0.01], "at_400_°C_where_the_cycles_give_no_growth": {"left_on_each_nm2": {"N*": 11, "C*": 1.2}, "most_limiting_step": "The face is still slowly filling with C, of which the doses remove less than they bring."}}, "rev-vdW-DF2, if every adsorbate crowds every other": {"50 to 200 °C": "no growth of Mo2N, with solid C favoured", "225 to 325 °C": "no growth of Mo2N", "350 to 500 °C": "no growth of Mo2N, with solid C favoured", "525 to 575 °C": "no growth of Mo2N", "600 to 650 °C": "self-limited growth, off the film's composition"}}, "one_simulated_cycle": {"about": "The mean of the last 50 of the 100 cycles, which swing, of rev-vdW-DF2's simulation at 575 °C, on each nm². Only the largest amounts are given.", "doses": [{"dose": "Mo(C6H6)2", "gases_given_off_less_taken_up": {"H2(g)": 0.78, "Mo(C6H6)2(g)": -0.24, "C6H6(g)": 0.098, "N2(g)": 0.049, "HCN(g)": 0.029}, "left_after_its_purge": {"N*": 5.7, "C*": 5.2, "CCHCHCC*": 0.43, "C2*": 0.074}, "change_in_solids": {"MoN(s)": -0.39, "Mo2N(s)": 0.3, "Mo(s)": 0.02}}, {"dose": "N2H4", "gases_given_off_less_taken_up": {"H2(g)": 3800, "N2H4(g)": -1900, "N2(g)": 1900, "HCN(g)": 2.3, "NH3(g)": 1.5, "NHNH(g)": 0.13, "C2H2(g)": 0.028}, "left_after_its_purge": {"N*": 5.7, "C*": 4.7, "C2*": 0.078}, "change_in_solids": {"MoN(s)": 0.63, "Mo2N(s)": -0.3, "Mo(s)": -0.02}}]}, "simulated_window_up_to_400_°C": {"rev-vdW-DF2": "none", "r²SCAN+rVV10": "none", "optB88-vdW": "none", "RPBE": "none", "agreement": "No functional has one.", "rev-vdW-DF2, if every adsorbate crowds every other": "none"}}